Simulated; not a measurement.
{"formula": "SeO2", "space_group": "Pmc2_1", "property": "infrared spectrum", "method": {"name": "r²SCAN+rVV10, from the harmonic vibrations at Γ and the Born charges, with the response to a field in r²SCAN", "program": "dft", "known_error": "In our tests of r²SCAN on 200 measured infrared and Raman lines of 41 crystals, half of the frequencies were within 1.6% and nine in ten within 7%, soft ones worst, but no intensity was compared with a measurement."}, "notes": ["By symmetry, the optical modes are 7A2, seen in Raman spectra alone; and 10A1 + 6B1 + 10B2, seen in both Raman and infrared spectra.", "The lines are at their harmonic, transverse frequencies. Stability away from Γ wasn't calculated. Only some are described one by one, mostly the strongest. Intensities are areas, averaged over directions and for a mole of the formula as it's written. A relative one has the largest as 100, and is null where symmetry forbids the line. Brackets give the direction of the field that is absorbed. Only the main shares of the kinetic energy are given. A line with no motion named may still stretch bonds.", "The remaining notes are on the crystal's structure and ground state.", "The gap in r²SCAN+rVV10 is typically 20 to 30% too narrow, by our tests."], "values": {"infrared_active_lines": 26, "strongest_line_cm-1": 506, "its_intensity_km_per_mol": 587, "total_intensity_km_per_mol": 2181, "highest_polar_longitudinal_frequency_cm-1": 956, "lines": [{"frequency_cm-1": 47, "symmetry": "A2", "relative_intensity": null, "raman_active": true, "kinetic_energy": "Se 73%, O 27%"}, {"frequency_cm-1": 266, "symmetry": "B1 (∥ a)", "relative_intensity": 76, "raman_active": true, "kinetic_energy": "O 75%, Se 25%"}, {"frequency_cm-1": 311, "symmetry": "B2 (∥ b)", "relative_intensity": 15, "raman_active": true, "kinetic_energy": "O 72%, Se 28%"}, {"frequency_cm-1": 506, "symmetry": "B1 (∥ a)", "relative_intensity": 100, "raman_active": true, "kinetic_energy": "O 97%", "motion": "stretches Se–O"}, {"frequency_cm-1": 576, "symmetry": "A1 (∥ c)", "relative_intensity": 15, "raman_active": true, "kinetic_energy": "O 76%, Se 24%", "motion": "stretches Se–O"}, {"frequency_cm-1": 693, "symmetry": "A1 (∥ c)", "relative_intensity": 22, "raman_active": true, "kinetic_energy": "O 93%", "motion": "stretches Se–O"}, {"frequency_cm-1": 705, "symmetry": "B2 (∥ b)", "relative_intensity": 60, "raman_active": true, "kinetic_energy": "O 91%", "motion": "stretches Se–O"}, {"frequency_cm-1": 885, "symmetry": "A1 (∥ c)", "relative_intensity": 20, "raman_active": true, "kinetic_energy": "O 86%", "motion": "stretches Se–O"}, {"frequency_cm-1": 917, "symmetry": "B2 (∥ b)", "relative_intensity": 18, "raman_active": true, "kinetic_energy": "O 85%", "motion": "stretches Se–O"}, {"frequency_cm-1": 927, "symmetry": "B2 (∥ b)", "relative_intensity": 6, "raman_active": true, "kinetic_energy": "O 85%, Se 15%", "motion": "stretches Se–O"}], "all_absorbing_lines_cm-1": [58, 99, 124, 145, 150, 166, 180, 195, 255, 263, 266, 267, 277, 311, 342, 357, 506, 521, 576, 594, 693, 705, 885, 917, 919, 927], "their_relative_intensities": [0, 0, 0, 0, 7, 0, 2, 0, 3, 5, 76, 1, 4, 15, 1, 0, 100, 1, 15, 12, 22, 60, 20, 18, 1, 6]}, "structure": {"cell": {"a": 5.082, "b": 4.488, "c": 7.329}, "sites": [["Se", "2a", 0, 0.1265, 0], ["Se", "2b", 0.5, 0.2542, 0.3788], ["O", "2a", 0, 0.268, 0.205], ["O", "2b", 0.5, 0.3907, 0.9222], ["O", "4c", 0.2506, 0.1493, 0.5427]], "relaxed_in": "r²SCAN+rVV10", "starting_structure": "a calculated one from the Materials Project"}, "ground_state": {"method": "r²SCAN+rVV10", "program": "dft", "energy_above_hull_meV_per_atom": 0, "magnetic_order": "none"}, "notes_on_the_results": {"notes": ["The Born charges, as means over directions and each element's atoms, are 3.53 for Se and −1.77 for O."]}, "run_times": {"this_property": ["r²SCAN+rVV10 finite-difference Γ-point phonons with their ground state (12 atoms, 72 k-points): 6.2 min on 16 vCPUs (AMD EPYC).", "r²SCAN DFPT permittivity and Born charges with their ground state (12 atoms, 72 k-points, 288-point k-mesh for the field's response in a reduced basis): 54 s on 16 vCPUs (AMD EPYC).", "Together these used 1.9 vCPU-hours."]}}